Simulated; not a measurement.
{"formula": "BaTiCuAs2", "space_group": "I-4m2", "property": "dilute substitutional solute", "of": {"solute": "Sn"}, "method": {"name": "r²SCAN supercell, relaxed in a fixed cell and corrected for its strain", "program": "dft", "known_error": "In pure non-magnetic metals, plain r²SCAN missed 22 measured heats of solution by 0.13 eV on average and up to 0.5, 32 changes of volume by 0.6 Å³ and up to 3.8, with transition metals' the worst, and 18 bindings with a vacancy by 0.07 eV and up to 0.2, and all three heats at saturation were 0.3 to 0.7 eV too high; no compound was checked; no magnet was checked in this functional."}, "notes": ["The remaining notes are on the crystal's structure and ground state.", "r²SCAN can give a metal moments that are too large, or that the real one lacks, and can choose the wrong order."], "caution": "The crystal's structure or ground state is in some doubt; see the notes after the results.", "values": {"replaces": "Ba", "heat_of_solution_from_its_element_eV": 0.5, "chemical_potential_of_the_replaced_atom_for_that_heat_from_its_element_eV": -2.31, "heat_of_solution_at_saturation_eV": 0.79, "change_of_volume_Å3_per_solute_atom": 2.9}, "structure": {"cell": {"a": 4.083, "c": 13.544}, "sites": [["Ba", "2a", 0, 0, 0], ["Ti", "2c", 0, 0.5, 0.25], ["Cu", "2d", 0, 0.5, 0.75], ["As", "4e", 0, 0, 0.3575]], "relaxed_in": "r²SCAN", "starting_structure": "a calculated one from the Alexandria database"}, "ground_state": {"method": "r²SCAN", "program": "dft", "energy_above_hull_meV_per_atom": 0, "magnetic_order": "ferromagnetic", "kind_of_order_is_decided_in_this_method": false}, "notes_on_the_results": {"notes": ["One atom of Sn took the place of one of Ba or Ti or As or Cu in a ferromagnetic supercell of 50 atoms that repeats every 9.4 Å, and the atoms were relaxed in the fixed cell. Each of four unlike sites was calculated.", "Its heat of solution on Ba is 0.50 eV, counted from grey Sn (space group Fd-3m). That is for the growth of the host that favours the solute most, with a chemical potential, counted from the element at 0 K, of −2.31 eV for Ba, in equilibrium with elemental Cu, solid BaCuAs from the Materials Project and solid Ba₂Cu₃As₄ (structure by analogy). The heat would be 0.72 eV on Ti, 0.86 eV on As and 1.08 eV on Cu, in the growth that favours each. So those differences needn't be site preferences. The Sn prefers the site of Ba to that of Ti by 0.23 eV where the host is grown poorest in Ba, the site of Ba to that of Ti by 0.21 eV where it is poorest in Ti or Cu, and the site of Ba to that of As by 0.01 eV where it is poorest in As. At saturation the heat on Ba is 0.79 eV, with chemical potentials, counted from the elements at 0 K, of −0.29 eV for Sn and −2.31 eV for Ba, in equilibrium with elemental Cu, solid BaCuAs from the Materials Project, solid Ba₂Cu₃As₄ (structure by analogy) and solid Ba₃Sn₂As₄ from the Materials Project. That heat depends on how stable solid Ba₂Cu₃As₄ really is, for which only a predicted structure was used. The higher the heat at saturation, the less dissolves. r²SCAN puts grey tin about 0.1 eV too low beside the metal, which raises a heat that is counted from it.", "With the Sn on Ba, relaxing moves the nearest atoms: 8 As by 0.07 Å outwards on average; 4 Ti by up to 0.13 Å inwards; 4 Cu by 0.05 Å outwards on average; 4 Ba by 0.20 to 0.31 Å inwards. The Sn ends 1.10 Å off the site, and as nearest neighbours has 2 Ti at 2.95 Å, 4 As at 3.01 to 3.19 Å and 2 Cu at 3.06 to 3.24 Å. By the cell's stress and the host's bulk modulus, each atom of Sn would swell the crystal by 2.9 Å³, or 13% of a mean atom's volume. The Sn has next to no moment. It changes the crystal's net moment by −2.40 μB.", "On Ti the Sn would change the volume by +13.7 Å³, and has 4 As at 2.73 Å and 4 Cu at 2.93 Å. On As it would change the volume by +9.2 Å³, and has 2 Cu at 2.63 Å and 2 Ti at 2.66 Å. On Cu it would change the volume by +11.0 Å³, and has 4 Ti at 2.73 Å and 4 As at 2.91 to 2.93 Å.", "No site between the atoms was calculated. Each cell was relaxed again after the Sn had been pushed 0.3 Å off its place, so that no symmetry could hold it. That gained no more than 0.02 eV. A lower form may still have been missed. Zero-point motion and the entropy of vibrations are left out.", "The remaining notes are on the crystal's structure and ground state.", "The magnetic order is undecided, since the lowest states are too close to rank with confidence."]}, "run_times": {"this_property": ["Choice of a supercell: 4 s on 16 vCPUs (AMD EPYC).", "r²SCAN single point, 3 runs (5 atoms, 1,440 k-points, spin-polarised): 5.2 to 9.1 min each on 4 vCPUs (Intel Xeon), summing to 21 min.", "r²SCAN single point, 4 runs (50 atoms, 144 k-points, spin-polarised): 6.3 to 13 min each on 32 vCPUs (Intel Xeon), summing to 36 min.", "r²SCAN relaxation in a fixed cell, 13 runs (50 atoms, 18 k-points, spin-polarised): from 1.7 min (4 steps) to 13 min (12 steps) on 16 vCPUs (Intel Xeon), summing to 67 min.", "Together these used 38 vCPU-hours.", "Its runs, timed or not, include those on the perfect crystal, but not any shared ones behind its elements' energies and its competing phases."]}}